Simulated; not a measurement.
{"formula": "CaMg30MnO32", "space_group": "P4/mmm", "property": "magnetic ground state among collinear orders", "method": {"name": "r²SCAN+U (U = 1.7 eV on Mn)", "program": "dft", "known_error": "On oxides and halides with a U in our tests, it told rightly whether a magnet has a net moment or is an antiferromagnet in 158 of 184, missed measured ordered moments by 0.3 μB on average, and gave an order to 10 of 11 that really have none. Its competing phases and elements may have used any of our builds. Put on one zero, their energies agreed within 0.13 meV per atom in nine of ten, but about one magnetic run in fifty ended in another state."}, "notes": ["The moments are spins alone, and a site's is that within a sphere whose radius is about 0.4 of its atom's shortest bond.", "A label such as O1 counts that element's sites, in the structure's order.", "In our tests on oxides of divalent Mn or Ni, the gap in r²SCAN with a U was mostly too narrow, by up to 1.8 eV."], "caution": "Some of these results are doubtful; see the notes after them.", "structure": {"cell": {"a": 8.475, "c": 8.478}, "sites": [["Ca", "1a", 0, 0, 0], ["Mg", "1c", 0.5, 0.5, 0], ["Mg", "1d", 0.5, 0.5, 0.5], ["Mg", "2e", 0, 0.5, 0.5], ["Mg", "2f", 0, 0.5, 0], ["Mg", "4j", 0.2531, 0.2531, 0], ["Mg", "4k", 0.2512, 0.2512, 0.5], ["Mg", "8s", 0.2543, 0, 0.2522], ["Mg", "8t", 0.2505, 0.5, 0.2503], ["Mn", "1b", 0, 0, 0.5], ["O", "2g", 0, 0, 0.2574], ["O", "2h", 0.5, 0.5, 0.2503], ["O", "4i", 0, 0.5, 0.2511], ["O", "4l", 0.2629, 0, 0], ["O", "4m", 0.2592, 0, 0.5], ["O", "4n", 0.2524, 0.5, 0], ["O", "4o", 0.2516, 0.5, 0.5], ["O", "8r", 0.2498, 0.2498, 0.2501]], "relaxed_in": "r²SCAN+U (U = 1.7 eV on Mn)", "starting_structure": "a calculated one from the Materials Project"}, "values": {"magnetic_order": "ferromagnetic", "kind_of_order_is_decided_in_this_method": false, "net_moment_μB_per_formula_unit": 5.0, "magnetisation_T": 0.096, "site_moments_μB": {"Mn": 4.09, "O1": 0.04, "O5": 0.04}, "list_of_orders": [{"order": "spins opposed in all of the Mn–Mn pairs at 8.48 Å", "energy_meV_per_magnetic_atom": -0.2}, {"order": "spins opposed in 2/3 of the Mn–Mn pairs at 8.48 Å", "energy_meV_per_magnetic_atom": -0.2}, {"order": "spins opposed in 1/3 of the Mn–Mn pairs at 8.48 Å", "energy_meV_per_magnetic_atom": -0.2}, {"order": "parallel spins", "energy_meV_per_magnetic_atom": 0}]}, "ground_state": {"method": "r²SCAN+U", "program": "dft", "energy_above_hull_meV_per_atom": 21}, "notes_on_the_results": {"notes": ["By their coarse meshes of k-points, the list's energies can be several meV off.", "The magnetic order is undecided, since the lowest states are too close to rank with confidence. One of them has opposed spins and no net moment, and the values are for another. The spins lie 8.5 Å or more apart and hardly couple, so they would be paramagnetic at all but the lowest temperatures.", "No state is clearly lower than this one, of those found from six collinear starts. The list's distances and energies, per Mn, are from rougher runs with fewer k-points, on the structure relaxed from parallel spins. With the full k-points, and relaxed only where that promised a gain, the best other state lies 0.2 meV per Mn lower. That is so slight that parallel spins are shown by convention. The gap depends on the order: in r²SCAN+U and on the same k-points, another state, with opposed spins and no net moment, has a gap that is 0.17 eV wider."]}}